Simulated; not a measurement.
{"formula": "Hg3BeS4", "space_group": "I-42m", "property": "surface energy and band edges", "of": {"face": "(1 1 0)", "terminations": ["HgBeS2, with S at 1.73 Å beneath it as cut", "S, with 2 Hg at 0.27 Å beneath it as cut"]}, "method": {"name": "r²SCAN on a slab, with HSE06 for the band edges that are marked so", "program": "dft", "known_error": "In our tests on ten faces, ionisation energies were on average 0.4 eV off in HSE06 and 0.8 in r²SCAN, and up to 1.1 and 1.7 too low (MgO), and seven faces' affinities 0.3 and 0.4 eV off on average, and up to 0.9 and 1.2; the surface energy is untested."}, "notes": ["The band edges are the crystal's own, and leave out the face's states in the gap, which either side may hold.", "The cut breaks 6.7 Hg–S (2.56 to 2.58 Å) and 2.2 Be–S (2.13 Å) bonds per nm², for the two new faces together.", "The slab's two sides differ, so its energy and stress are their means, and any pair of numbers is in the order of the terminations.", "The slab is bare and stoichiometric. A learned potential (PET-OMat) chose its cut and starting positions, from which r²SCAN relaxed it, with its middle held. A reconstruction may have been missed.", "The values leave out spin–orbit coupling."], "caution": "The crystal's structure or ground state is in some doubt; see the notes after the results.", "structure": {"cell": {"a": 5.661, "c": 11.19}, "sites": [["Hg", "2a", 0, 0, 0], ["Hg", "4d", 0, 0.5, 0.25], ["Be", "2b", 0, 0, 0.5], ["S", "8i", 0.2164, 0.2164, 0.39]], "relaxed_in": "r²SCAN", "starting_structure": "a calculated one from the Open Quantum Materials Database", "slab": {"atoms": 40, "thickness_A": 20.0, "surface_cell": {"a": 6.88, "b": 6.88, "gamma": 108.8}}}, "values": {"mean_surface_energy_J_per_m2": 0.32, "ionisation_energy_eV": [5.94, 6.08], "electron_affinity_eV": [5.14, 5.28], "ionisation_energy_hse06_eV": [6.28, 6.41], "electron_affinity_hse06_eV": [4.9, 5.04], "filled_surface_states_above_valence_top_eV": 0.14, "mean_tensile_surface_stress_averaged_over_directions_N_per_m": 0.3, "outer_atoms_move_out_from_slab_middle_A": [{"Hg": -0.34, "S": 0.16, "Be": -0.51}, {"S": 0.11}]}, "ground_state": {"method": "r²SCAN", "program": "dft", "energy_above_hull_meV_per_atom": 50, "magnetic_order": "none"}, "notes_on_the_results": {"notes": ["The remaining notes are on the crystal's structure and ground state.", "Without spin–orbit coupling, a narrow gap in r²SCAN of a compound of Sb, Te, Hg or Tl can be too wide as well as too narrow."]}, "run_times": {"this_property": ["The learned potential PET-OMat, first guess at the structure, which DFT may not use (8 atoms): 10 s on 4 vCPUs (AMD EPYC).", "The learned potential PET-OMat, screening and relaxations of candidate slabs, 3 runs (at most 128 atoms): from 64 s (1 face) to 8.1 min (12 faces) on 16 vCPUs, summing to 10 min.", "r²SCAN relaxation in a fixed cell, 2 runs (cell with vacuum): 58 s (24 atoms, 16 k-points, 4 steps) and 2.9 min (48 atoms, 8 k-points, 6 steps) on 4 vCPUs (Intel Xeon 6975P-C).", "r²SCAN relaxation in a fixed cell, 4 runs (cell with vacuum): from 17 s (24 atoms, 16 k-points, 5 steps) to 97 s (72 atoms, 8 k-points, 7 steps) on 16 vCPUs (AMD EPYC), summing to 2.9 min.", "r²SCAN single point, 7 runs: from 11 s (8 atoms, 225 k-points) to 62 s (48 atoms, 10 k-points, cell with vacuum) on 4 vCPUs, summing to 3.5 min.", "r²SCAN single point, 10 runs: from 15 s (24 atoms, 25 k-points, cell with vacuum) to 4.3 min (80 atoms, 40 k-points, cell with vacuum) on 16 vCPUs (AMD EPYC), summing to 11 min.", "r²SCAN single point with band energies, 3 runs (cell with vacuum): from 36 s (32 atoms, 25 k-points, bands at 28 k-points) to 2.4 min (72 atoms, 10 k-points, bands at 18 k-points) on 16 vCPUs (AMD EPYC), summing to 3.6 min.", "r²SCAN single point with band energies, 2 runs (8 atoms, bands at 1 k-point): 6 s (75 k-points) and 11 s (5×5×5 k-mesh) on 4 vCPUs (AMD EPYC).", "HSE06 single point with band energies (8 atoms, 75 k-points, bands at 3 k-points): 21 s on 16 vCPUs (AMD EPYC).", "HSE06 single point, 3 runs (cell with vacuum): from 46 s (24 atoms, 9 k-points) to 3.0 min (48 atoms, 6 k-points) on 16 vCPUs (AMD EPYC), summing to 4.7 min.", "Together these used 9.2 vCPU-hours.", "These runs were for 4 cuts of its faces together."]}}